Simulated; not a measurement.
{"formula": "Ta4NbGeB2", "space_group": "I4/mcm", "property": "relaxed structure and formation energy", "method": {"name": "r²SCAN", "program": "dft", "known_error": "On alloys and other crystals with few anions or none in our tests, it missed measured formation enthalpies by 0.05 eV per atom and volumes by 1.5% on average. Its competing phases and elements may have used any of our builds. Put on one zero, their energies agreed within 0.13 meV per atom in nine of ten, but about one magnetic run in fifty ended in another state."}, "notes": ["A learned potential took the relaxation's first steps, and DFT finished it. No distortion of lower symmetry was looked for, except any that an order of spins or orbitals brings, so the crystal may be unstable against one.", "The values with spin–orbit coupling rest on a further run, with no atom moved. All the others leave it out.", "The hull is built from a list of measured and predicted phases of these elements, in the same method. Most of those were relaxed by a learned potential and then loosely by DFT, which in a few left the potential's cell as it was.", "In our tests the cohesive energies of 22 transition metals missed by 0.4 eV per atom on average, and a compound carries its elements' errors in proportion.", "The states at the Fermi level are averaged over about 0.1 eV.", "Our list of phases has no other structure of this formula, so none was compared."], "values": {"formation_energy_eV_per_atom": -0.66, "energy_above_hull_meV_per_atom": 2, "cohesive_energy_eV_per_atom": 7.48, "band_gap_eV": 0.0, "states_at_fermi_level_per_eV_per_atom": 0.29, "unenhanced_sommerfeld_coefficient_mJ_per_K2_per_mol_of_atoms": 0.67, "density_g_per_cm3": 13.32, "volume_Å3_per_atom": 14.19, "magnetic_order": "none", "formation_energy_with_spin_orbit_eV_per_atom": -0.666, "band_gap_with_spin_orbit_eV": 0.0, "states_at_fermi_level_with_spin_orbit_per_eV_per_atom": 0.28, "dimensions_of_bonding": 3, "is_polar": false, "nearest_neighbours_Å": {"B–B": 2.07, "Ta–B": 2.4, "Nb–B": 2.5, "Ta–Ge": 2.68}, "neighbours": {"Ta": "3 B (2 at 2.40 and 1 at 2.48 Å), 2 Ge at 2.68 Å, 2 Nb at 2.82 Å and 9 Ta at 2.95 to 3.36 Å", "Nb": "4 B at 2.50 Å, 8 Ta at 2.82 Å and 2 Ge at 2.90 Å", "Ge": "8 Ta at 2.68 Å and 2 Nb at 2.90 Å", "B": "1 B at 2.07 Å, 6 Ta (4 at 2.40 and 2 at 2.48 Å) and 2 Nb at 2.50 Å"}, "lowest_mixture_of_other_formulas": [{"formula": "Ta5GeB2", "space_group": "I4/mcm", "share_of_atoms": 0.8, "formation_energy_eV_per_atom": -0.659, "structure_is_from": "the Materials Project"}, {"formula": "Nb5GeB2", "space_group": "I4/mcm", "share_of_atoms": 0.2, "formation_energy_eV_per_atom": -0.674, "structure_is_by_analogy": true}], "energy_above_that_mixture_meV_per_atom": 2}, "structure": {"cell": {"a": 6.256, "c": 11.605}, "sites": [["Ta", "16l", 0.1668, 0.6668, 0.1368], ["Nb", "4c", 0, 0, 0], ["Ge", "4a", 0, 0, 0.25], ["B", "8h", 0.3828, 0.8828, 0]], "relaxed_in": "r²SCAN", "before_relaxation": {"source": "a calculated one, made by putting other elements into a structure from the Materials Project or the Crystallography Open Database and relaxing it with the learned potential PET-OMat", "space_group": "I4/mcm", "cell": {"a": 6.283, "c": 11.666}, "sites": [["Ta", "16l", 0.1662, 0.6662, 0.1371], ["Nb", "4c", 0, 0, 0], ["Ge", "4a", 0, 0, 0.25], ["B", "8h", 0.3824, 0.8824, 0]]}}, "notes_on_the_results": {"notes": ["The formation energy is relative to bcc Ta, bcc Nb, diamond Ge and α-rhombohedral B.", "No lower state came from starting with parallel spins.", "Its electrons could fill whole bands, but these overlap the next by at least 0.98 eV."]}, "run_times": {"relaxation_and_ground_state": ["The learned potential PET-MAD, first guess at the structure, which DFT may not use (16 atoms): 9 s on 4 vCPUs (Intel Xeon).", "r²SCAN single point, 5 runs (16 atoms): from 12 s (147 k-points, light settings) to 39 s (432 k-points) on 4 vCPUs (AMD EPYC), summing to 1.8 min.", "r²SCAN relaxation (16 atoms, 200 k-points, 5 steps): 13 s on 16 vCPUs (AMD EPYC).", "r²SCAN single point with band energies (16 atoms, 200 k-points, bands at 112 k-points): 12 s on 16 vCPUs (AMD EPYC).", "r²SCAN single point with density of states (16 atoms, 75 k-points, 600-point k-mesh for the density of states): 11 s on 16 vCPUs (AMD EPYC).", "r²SCAN+SOC single point with density of states (16 atoms, 75 k-points, 600-point k-mesh for the density of states): 23 s on 16 vCPUs (AMD EPYC).", "Together these used 23 vCPU-minutes."]}}